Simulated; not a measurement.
{"formula": "Sr2MgAu3As4", "space_group": "P-4m2", "property": "orbital make-up of the electronic states", "method": {"name": "r²SCAN, with Löwdin's projections of the states", "program": "our DFT code", "known_error": "In our tests on 61 crystals, our DFT code and VASP agreed within 0.05 eV on a centre and 1 point on a share nine times in ten, but another choice of orbitals often changes a share by 10 to 60% of itself, and typically moves a centre by 0.1 eV, or by 0.3 for an early metal's d and 0.7 for a metal's p."}, "notes": ["Our DFT code projects the states on free atoms' orbitals, made orthogonal by Löwdin's method, and our own script averages over energy, so counts and shares are approximate.", "A shell's centre is the mean energy of the middle 80% of its filled states, over all its element's atoms, and its marks are the means around their 10% and 90% points. Its count includes its share of the bonds, so a formally empty shell has one too.", "Energies are from the Fermi level, and states are counted down to −12 eV, or −17 for As 4s and As 4p. A shell may have gaps between its marks, so its centre is a mean and needn't be a level. Weight in a distant band can pull a mark far out, and the centre too.", "Densities of states are of both spins, and are converged to about 5%, except beside narrow peaks and in dips. Those at the Fermi level are averaged over about 0.1 eV, so beside a steep edge they take in its tail.", "The rest of the states lies in shells that aren't named, such as most elements' outer s, or in no orbital, as between the atoms. Most metals' empty p shells aren't projected on, so their neighbours' counts and shares take in part of that weight.", "The empty d shell of Sr is projected on for the shares, and not for the counts.", "The d shell of Sr is wide enough to take in part of the neighbours' states, so its weight at the Fermi level can be too high.", "These states are calculated without spin–orbit coupling, which would split Au 5d."], "values": {"filled_shells": {"Au 5d": {"electrons_per_atom": 9.7, "centre_eV": -5.13, "lower_mark_eV": -6.3, "upper_mark_eV": -3.1}, "As 4s": {"electrons_per_atom": 1.8, "centre_eV": -11.27, "lower_mark_eV": -12.7, "upper_mark_eV": -4.7}, "As 4p": {"electrons_per_atom": 4.2, "centre_eV": -3.57, "lower_mark_eV": -6.5, "upper_mark_eV": -0.9}}, "states_at_the_fermi_level_per_eV_per_atom": 0.14, "mean_states_per_eV_per_atom_in_ranges_from_the_fermi_level": {"−1.5 to 0 eV": 0.3, "−0.3 to 0 eV": 0.17, "0 to 0.3 eV": 0.14, "0 to 1.5 eV": 0.29}, "shares_at_the_fermi_level_percent": {"As 4p": 60, "Au 5d": 13, "Sr 4d": 10, "As 4s": 7, "the rest": 10}, "states_at_the_fermi_level_per_eV_per_atom_of_its_element": {"Sr 4d": 0.073, "Au 5d": 0.064, "As 4s": 0.024, "As 4p": 0.22}}, "structure": {"cell": {"a": 4.491, "c": 11.09}, "sites": [["Sr", "2g", 0, 0.5, 0.2616], ["Mg", "1a", 0, 0, 0], ["Au", "1b", 0.5, 0.5, 0], ["Au", "2g", 0, 0.5, 0.6322], ["As", "1c", 0.5, 0.5, 0.5], ["As", "1d", 0, 0, 0.5], ["As", "2g", 0, 0.5, 0.8619]], "relaxed_in": "r²SCAN", "starting_structure": "a calculated one from the Alexandria database"}, "ground_state": {"method": "r²SCAN", "program": "our DFT code", "energy_above_hull_meV_per_atom": 107, "magnetic_order": "none"}, "notes_on_the_results": {"notes": ["Within 1.5 eV of the Fermi level the density of states, per eV and atom and averaged over about 0.1 eV, is highest (0.71) at +1.25 eV. Within 1.5 eV of the Fermi level it is lowest (0.12) at +0.70 eV."]}, "run_times": {"this_property": ["Our DFT code, r²SCAN single point with density of states, 2 runs (10 atoms, 256 k-points, 1,350-point k-mesh for the density of states): 50 to 64 s each on 16 vCPUs (Intel Xeon).", "Of these, the runs added for the analysis of the shells (methods run: r²SCAN) used 13 vCPU-minutes.", "Of these, the runs added for the analysis of the Fermi level (methods run: r²SCAN) used 17 vCPU-minutes.", "A calculation may also rest on runs that weren't added for it."]}}